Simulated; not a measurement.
{"formula": "Cu2CdSiTe2S2", "space_group": "Fmm2", "property": "Seebeck coefficient against doping and temperature", "of": {"carriers": "holes"}, "method": {"name": "Boltzmann equation at a constant relaxation time, on HSE06's bands with spin–orbit coupling, as our own script fitted them to its levels and r²SCAN's", "program": "The DFT code and BoltzTraP2 26.3.1", "known_error": "In our tests on 16 doped crystals with gaps under 1 eV in r²SCAN, it missed 66 measured coefficients by 20 μV/K in the median, and nine in ten by under 70."}, "notes": ["Each mass is that of one parabolic band with as many holes and the same conductivity or Seebeck coefficient.", "The values without an axis are for grains of all orientations side by side.", "While one sign of carrier conducts, the coefficient depends on how the relaxation time changes with energy, and not on its length. The second set of values has scattering in proportion to the density of states, which in doped crystals missed measurements by more, nearly always falling short, and sometimes had the wrong sign.", "Doping only moves the Fermi level in the static crystal's bands, which is crude at 10²¹ per cm³. Phonon drag and polarons are left out, and whether the crystal can be so doped or so heated isn't calculated.", "The remaining notes are on the crystal's structure and ground state.", "r²SCAN puts Cu's and Ag's filled d levels too high, so such a compound's gap is typically 0.6 to 1.1 eV too narrow, and can close."], "caution": "Some of these results are doubtful; see the notes after them.", "structure": {"cell": {"a": 8.194, "b": 8.265, "c": 11.006}, "sites": [["Cu", "8b", 0.25, 0.25, 0], ["Cd", "4a", 0, 0, 0.2079], ["Si", "4a", 0, 0, 0.7114], ["Te", "8c", 0, 0.231, 0.859], ["S", "8d", 0.2143, 0, 0.5947]], "relaxed_in": "r²SCAN", "starting_structure": "a calculated one from the Open Quantum Materials Database"}, "values": {"net_doping_per_cm3": [1e+18, 1e+19, 1e+20, 1e+21], "seebeck_coefficient_microvolt_per_K": {"300 K": [504, 313, 162, 67], "600 K": [649, 452, 266, 108], "900 K": [700, 513, 319, 138]}, "seebeck_coefficient_with_scattering_by_density_of_states_microvolt_per_K": {"300 K": [404, 213, 63, 50], "600 K": [533, 337, 160, 73], "900 K": [523, 418, 231, 96]}, "seebeck_coefficient_by_axis_microvolt_per_K": {"a": {"300 K": [508, 317, 166, 70], "600 K": [655, 458, 271, 110], "900 K": [708, 516, 321, 136]}, "b": {"300 K": [478, 287, 130, 38], "600 K": [605, 408, 223, 88], "900 K": [647, 487, 296, 149]}, "c": {"300 K": [492, 304, 161, 53], "600 K": [638, 442, 256, 101], "900 K": [652, 509, 316, 146]}}, "conductivity_over_relaxation_time_1e18_per_ohm_m_s": {"300 K": [0.052, 0.51, 4.6, 36], "600 K": [0.042, 0.42, 4.0, 34], "900 K": [0.036, 0.36, 3.5, 31]}, "conductivity_over_relaxation_time_by_axis_1e18_per_ohm_m_s": {"a": {"300 K": [0.13, 1.2, 12, 95], "600 K": [0.11, 1.1, 10, 90], "900 K": [0.095, 0.94, 9.2, 82]}, "b": {"300 K": [0.019, 0.18, 1.5, 6.3], "600 K": [0.011, 0.11, 1.0, 5.8], "900 K": [0.0085, 0.082, 0.78, 5.7]}, "c": {"300 K": [0.01, 0.097, 0.84, 5.8], "600 K": [0.0074, 0.074, 0.7, 5.3], "900 K": [0.0064, 0.062, 0.6, 5.1]}}, "undoped_seebeck_coefficient_microvolt_per_K": {"600 K": -420, "900 K": -297}, "undoped_seebeck_coefficient_with_scattering_by_density_of_states_microvolt_per_K": {"600 K": -911, "900 K": -620}, "undoped_seebeck_coefficient_by_axis_microvolt_per_K": {"a": {"600 K": -15, "900 K": -29}, "b": {"600 K": -825, "900 K": -602}, "c": {"600 K": -920, "900 K": -648}}, "undoped_conductivity_over_relaxation_time_1e18_per_ohm_m_s": {"600 K": 7.7e-05, "900 K": 0.0065}, "undoped_conductivity_over_relaxation_time_by_axis_1e18_per_ohm_m_s": {"a": {"600 K": 0.00012, "900 K": 0.011}, "b": {"600 K": 5.3e-05, "900 K": 0.0042}, "c": {"600 K": 5.6e-05, "900 K": 0.0045}}, "undoped_carriers_of_each_sign_per_cm3": {"600 K": 520000000000000.0, "900 K": 4.9e+16}, "fermi_level_below_the_valence_band_top_eV": {"300 K": [-0.08, -0.02, 0.07, 0.2], "600 K": [-0.24, -0.12, 0.01, 0.19], "900 K": [-0.42, -0.25, -0.06, 0.17]}, "conductivity_mass_in_electron_masses": {"300 K": [0.54, 0.55, 0.61, 0.79], "600 K": [0.67, 0.68, 0.7, 0.84], "900 K": [0.78, 0.78, 0.8, 0.91]}, "seebeck_mass_in_electron_masses": {"300 K": [1.1, 1.1, 1.5, 2.3], "600 K": [1.7, 1.7, 1.8, 2.0], "900 K": [1.8, 1.8, 1.8, 1.8]}, "highest_power_factor_over_relaxation_time_1e10_W_per_m_K2_s": {"300 K": 19, "600 K": 43, "900 K": 61}, "doping_at_that_power_factor_per_cm3": {"300 K": 6e+20, "600 K": 6e+20, "900 K": 7e+20}, "seebeck_coefficient_at_that_power_factor_microvolt_per_K": {"300 K": 91, "600 K": 147, "900 K": 167}, "with_a_coefficient_of_at_least_100_microvolt_per_K": {"highest_power_factor_over_relaxation_time_1e10_W_per_m_K2_s": {"300 K": 18}, "doping_at_that_power_factor_per_cm3": {"300 K": 5e+20}, "seebeck_coefficient_at_that_power_factor_microvolt_per_K": {"300 K": 100}}, "gap_of_these_bands_eV": 1.14}, "ground_state": {"method": "r²SCAN", "program": "dft", "energy_above_hull_meV_per_atom": 77, "magnetic_order": "none"}, "notes_on_the_results": {"notes": ["The bands are r²SCAN's, corrected by a fit to HSE06's own levels at 50 k-points. Near the edges the fit misses a point that is left out of it by about 6 meV, on average.", "The bands have a gap of 1.14 eV, against a gap of 0.63 eV in r²SCAN with spin–orbit coupling.", "Within 0.3 eV of their top, the valence bands have maxima at the zone-boundary point k = (1, 0, 0) (one valley) and at Γ (one valley, 0.06 eV lower). Here k is in the reciprocal axes of the conventional cell. Valleys with a barrier of under 15 meV between them count as one. Where two bands cross, the interpolation can make the crossing look like a valley.", "The sums count the calculated bands' states within 1.2 eV of the band edges, with BoltzTraP2's limit on the Fermi function's argument (fd._FD_XMAX) set to 60. For the second set, our script finds the mean squared velocity at each energy in bins of 0.005 meV, on up to eight randomly shifted k-meshes.", "BoltzTraP2 interpolated the bands from 281 k-points that symmetry leaves distinct, and misses further points near the edges by about 1 meV. As a check, the sums were repeated with those further points in the interpolation, with other random shifts. That changes the given tables of Seebeck coefficients and conductivities by 1% or less, with a coefficient's size taken as at least 86 μV/K and at most 500.", "The undoped crystal's own electrons and holes change the coefficient by 10 μV/K or more up to 10¹⁸ per cm³ at 900 K, and the second set's often at heavier doping and lower temperature too. Those values hang on the gap, and on giving electrons and holes the same relaxation time.", "The undoped values hang on the gap, and the coefficient above all on the assumption that electrons and holes have the same relaxation time. At 600 and 900 K they hold only for a perfect crystal, since a real one's defects can outnumber so few carriers. At 300 K so few carriers cross the gap that they aren't given.", "The highest power factor is sought among the dopings of 10¹⁷ to 10²¹ per cm³ that give the coefficient the carriers' own sign, and leave the Fermi level within 0.5 eV of the gap. At 300 K its coefficient is under 100 μV/K in size, so the carriers' own conduction of heat would leave a poor thermoelectric."]}, "run_times": {"this_property": ["r²SCAN+SOC single point with band energies, 7 runs (8 atoms, 5×5×5 k-mesh): from 8 s (bands at 7 k-points) to 62 s (bands at 131 k-points) on 16 vCPUs, summing to 2.7 min.", "Gaussian-process model of a hybrid's correction to the bands, 3 runs: 2 s each on 4 vCPUs (AMD EPYC), summing to 6 s.", "HSE06+SOC single point with band energies, 2 runs (8 atoms, 16 k-points, light settings): 2.6 min (bands at 19 k-points) and 2.7 min (bands at 24 k-points) on 16 vCPUs (Intel Xeon).", "BoltzTraP2, band interpolation and Boltzmann transport, 2 runs (8 atoms, 8 bands): 28 s (281 irreducible k-points) and 29 s (309 irreducible k-points) on 4 vCPUs (AMD EPYC).", "BoltzTraP2, band interpolation and search for valleys (8 atoms, 8 bands, 281 irreducible k-points): 11 s on 4 vCPUs (AMD EPYC).", "Together these used 2.2 vCPU-hours."]}}